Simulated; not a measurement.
{"formula": "PdSiSe3", "space_group": "C2/m", "property": "Seebeck coefficient against doping and temperature", "of": {"carriers": "electrons"}, "method": {"name": "Boltzmann equation at a constant relaxation time, on HSE06's bands with spin–orbit coupling, as our own script fitted them to its levels and r²SCAN's", "program": "The DFT code and BoltzTraP2 26.3.1", "known_error": "In our only tests with gaps over 1 eV in r²SCAN, on three oxides and TiCoSb, whose gaps reach 2.2 eV, it fell short of all 14 measured coefficients, typically by a third."}, "notes": ["BoltzTraP2 interpolated the bands from 420 k-points that symmetry leaves distinct, and misses further points near the edges by about 3 meV.", "Each mass is that of one parabolic band with as many electrons and the same conductivity or Seebeck coefficient.", "The values without an axis are for grains of all orientations side by side. In so low a symmetry the axes are the conductivity's principal ones, which are found anew at each doping and temperature.", "While one sign of carrier conducts, the coefficient depends on how the relaxation time changes with energy, and not on its length. The second set of values has scattering in proportion to the density of states, which in doped crystals missed measurements by more, nearly always falling short, and sometimes had the wrong sign.", "The highest power factor is sought among the dopings of 10¹⁷ to 10²¹ per cm³ that give the coefficient the carriers' own sign, and leave the Fermi level within 0.5 eV of the gap.", "Doping only moves the Fermi level in the static crystal's bands, which is crude at 10²¹ per cm³. Phonon drag and polarons are left out, and whether the crystal can be so doped or so heated isn't calculated.", "The remaining notes are on the crystal's structure and ground state.", "The gap in r²SCAN+rVV10 is typically 20 to 30% too narrow, by our tests."], "caution": "Some of these results are doubtful; see the notes after them.", "values": {"net_doping_per_cm3": [1e+18, 1e+19, 1e+20, 1e+21], "seebeck_coefficient_microvolt_per_K": {"300 K": [-464, -270, -108, -37], "600 K": [-569, -373, -192, -77], "900 K": [-641, -443, -254, -110]}, "seebeck_coefficient_with_scattering_by_density_of_states_microvolt_per_K": {"300 K": [-404, -212, -55, 0], "600 K": [-494, -297, -114, -5], "900 K": [-553, -355, -165, -23]}, "seebeck_coefficient_by_axis_microvolt_per_K": {"best conducting": {"300 K": [-468, -274, -115, -45], "600 K": [-582, -385, -205, -90], "900 K": [-658, -461, -272, -126]}, "second": {"300 K": [-462, -268, -105, -24], "600 K": [-560, -363, -180, -54], "900 K": [-621, -424, -233, -81]}, "third": {"300 K": [-449, -254, -87, -31], "600 K": [-541, -344, -162, -65], "900 K": [-610, -413, -225, -95]}}, "conductivity_over_relaxation_time_1e18_per_ohm_m_s": {"300 K": [0.067, 0.66, 6.0, 36], "600 K": [0.057, 0.56, 5.2, 34], "900 K": [0.046, 0.46, 4.3, 31]}, "conductivity_over_relaxation_time_by_axis_1e18_per_ohm_m_s": {"best conducting": {"300 K": [0.095, 0.94, 9.0, 66], "600 K": [0.086, 0.85, 8.2, 63], "900 K": [0.075, 0.75, 7.2, 58]}, "second": {"300 K": [0.088, 0.87, 7.8, 37], "600 K": [0.072, 0.71, 6.4, 34], "900 K": [0.054, 0.54, 5.0, 30]}, "third": {"300 K": [0.018, 0.17, 1.4, 4.9], "600 K": [0.013, 0.12, 1.1, 4.8], "900 K": [0.009, 0.089, 0.79, 4.4]}}, "undoped_seebeck_coefficient_microvolt_per_K": {"900 K": -639}, "undoped_seebeck_coefficient_with_scattering_by_density_of_states_microvolt_per_K": {"900 K": -951}, "undoped_seebeck_coefficient_by_axis_microvolt_per_K": {"best conducting": {"900 K": -818}, "second": {"900 K": -690}, "third": {"900 K": 248}}, "undoped_conductivity_over_relaxation_time_1e18_per_ohm_m_s": {"900 K": 0.00014}, "undoped_conductivity_over_relaxation_time_by_axis_1e18_per_ohm_m_s": {"best conducting": {"900 K": 0.00021}, "second": {"900 K": 0.00016}, "third": {"900 K": 5.2e-05}}, "undoped_carriers_of_each_sign_per_cm3": {"900 K": 2400000000000000.0}, "fermi_level_above_the_conduction_band_bottom_eV": {"300 K": [-0.07, -0.01, 0.09, 0.29], "600 K": [-0.21, -0.09, 0.05, 0.27], "900 K": [-0.38, -0.2, -0.01, 0.24]}, "conductivity_mass_in_electron_masses": {"300 K": [0.42, 0.43, 0.47, 0.78], "600 K": [0.5, 0.5, 0.54, 0.83], "900 K": [0.61, 0.61, 0.65, 0.92]}, "seebeck_mass_in_electron_masses": {"300 K": [0.79, 0.8, 0.85, 1.2], "600 K": [0.9, 0.91, 0.96, 1.3], "900 K": [1.0, 1.0, 1.1, 1.3]}, "highest_power_factor_over_relaxation_time_1e10_W_per_m_K2_s": {"300 K": 7.1, "600 K": 22, "900 K": 38}, "doping_at_that_power_factor_per_cm3": {"300 K": 7e+19, "600 K": 3e+20, "900 K": 6e+20}, "seebeck_coefficient_at_that_power_factor_microvolt_per_K": {"300 K": -127, "600 K": -120, "900 K": -137}, "gap_of_these_bands_eV": 1.82}, "structure": {"cell": {"a": 14.609, "b": 3.579, "c": 9.484, "beta": 105.62}, "sites": [["Pd", "4i", 0.1099, 0, 0.4716], ["Si", "4i", 0.4145, 0, 0.1965], ["Se", "4i", 0.1286, 0, 0.9604], ["Se", "4i", 0.3211, 0, 0.3549], ["Se", "4i", 0.4241, 0, 0.7116]], "relaxed_in": "r²SCAN+rVV10", "starting_structure": "a calculated one, made by putting other elements into a structure from the Materials Project or the Crystallography Open Database and relaxing it with the learned potential PET-OMat"}, "ground_state": {"method": "r²SCAN+rVV10", "program": "dft", "energy_above_hull_meV_per_atom": 0, "magnetic_order": "none"}, "notes_on_the_results": {"notes": ["The bands are r²SCAN's, corrected by a fit to HSE06's own levels at 63 k-points. Near the edges the fit misses a point that is left out of it by about 29 meV, on average.", "The bands have a gap of 1.82 eV, against a gap of 1.15 eV in r²SCAN with spin–orbit coupling.", "Within 0.3 eV of their bottom, the conduction bands have minima at a point near k = (0, 0.22, 0.5) (2 valleys). Here k is in the reciprocal axes of the conventional cell. Near the valence band's top the fit misses one of HSE06's own levels by 64 meV. Valleys with a barrier of under 15 meV between them count as one.", "The undoped values hang on the gap, and the coefficient above all on the assumption that electrons and holes have the same relaxation time. At 900 K they hold only for a perfect crystal, since a real one's defects can outnumber so few carriers. At 900 K the coefficient can be tens of μV/K off, since the sums count no state over 18 kT from the Fermi level. At 300 and 600 K the gap is too wide for the sums to give them."]}, "run_times": {"this_property": ["r²SCAN single point, 2 runs (10 atoms): 8 s (60 k-points) and 17 s (180 k-points) on 4 vCPUs.", "r²SCAN single point with band energies, 4 runs (10 atoms, 60 k-points): from 9 s (bands at 41 k-points) to 39 s (bands at 89 k-points) on 4 vCPUs, summing to 75 s.", "r²SCAN+SOC single point with band energies, 9 runs (10 atoms, 60 k-points): from 14 s (bands at 9 k-points) to 30 s (bands at 75 k-points) on 16 vCPUs, summing to 3.6 min.", "Gaussian-process model of a hybrid's correction to the bands, 5 runs: 1 to 3 s each on 4 vCPUs (AMD EPYC), summing to 11 s.", "HSE06+SOC single point with band energies, 5 runs (10 atoms, 25 k-points, light settings): from 61 s (bands at 9 k-points) to 2.1 min (bands at 12 k-points) on 16 vCPUs (AMD EPYC), summing to 8.0 min.", "BoltzTraP2, band interpolation and Boltzmann transport (10 atoms, 10 bands, 420 irreducible k-points): 6 s on 4 vCPUs (AMD EPYC).", "BoltzTraP2, band interpolation and search for valleys (10 atoms, 10 bands, 420 irreducible k-points): 4 s on 4 vCPUs (AMD EPYC).", "Together these used 3.2 vCPU-hours."]}}